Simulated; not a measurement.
{"formula": "Ba6AgAu5", "space_group": "Immm", "property": "optical response and colour of a metal", "method": {"name": "r²SCAN", "program": "dft", "known_error": "In our tests on 21 metals, its reflectance near 633 nm missed the measured one by 4 percentage points in the median, but by 19 to 28 in copper, TiN and AuAl₂, and in an earlier test by 38 in VN."}, "notes": ["The spectrum is that of independent particles, without local fields or spin–orbit coupling. The free electrons' damping isn't calculated, but taken as 0.1 eV. The transitions between bands are smeared by 0.1 eV, and their lifetimes, which would smooth peaks and dips, are left out.", "A reflectance is a flat surface's at normal incidence, and the colour is that of its mirror reflection in daylight. They and ε are means over polarisations. The film is free-standing and has that mean ε, and the sunlight is AM1.5G. The sphere is far smaller than the wavelength, and a value for a range is a mean over photon energy. The dip is the lowest clear local minimum from 390 to 750 nm, and its place is only rough.", "r²SCAN puts the filled d bands of Au too high, so any transitions from them begin too low, in a true metal by some tenths of an eV.", "The lowest plasmon is taken as the first energy at which ε₁ rises through zero with an ε₂ under 2, or under 5 if that zero is sharp. The strongest peak of energy loss can lie far higher."], "values": {"unscreened_plasma_energy_of_free_electrons_eV": 4.83, "least_unscreened_plasma_energy_over_polarisations_eV": 4.77, "polarisation_of_plasmon_and_onset": "none, as they are those of the mean ε", "lowest_plasmon_eV": 2.97, "interband_onset_eV": null, "width_of_clear_window_above_plasmon_eV": 0.0, "reflectance_percent": {"450 nm": 41, "550 nm": 32, "633 nm": 37, "650 nm": 39}, "permittivity_at_633_nm": {"ε1": -0.79, "ε2": 6.0}, "dip_in_reflectance": {"wavelength_nm": 400, "reflectance_percent": 14}, "interband_ε2": {"0.5 eV": 5.7, "0.75 eV": 2.2, "1 eV": 3.9, "1.25 eV": 5.2, "1.5 eV": 6.6, "2 eV": 5.6, "3 eV": 2.8, "5 eV": 5.1}, "plasmonic_quality_−ε1/ε2_at_633_nm": 0.13, "colour_CIELAB": {"L*": 65, "a*": 2, "b*": -6, "C*": 6}, "sunlight_absorbed_by_an_opaque_piece_percent": 47, "daylight_through_a_10_nm_film_percent": 52, "width_of_hyperbolic_range_eV": 0.0, "absorption_of_a_small_sphere_in_water_um2_per_um3": {"400 to 700 nm": 33, "700 to 1350 nm": 16}, "mean_interband_ε2_from_800_to_2500_nm": 4.3}, "structure": {"cell": {"a": 5.643, "b": 8.025, "c": 16.986}, "sites": [["Ba", "4g", 0, 0.2559, 0], ["Ba", "8l", 0, 0.2472, 0.3311], ["Ag", "2b", 0, 0.5, 0.5], ["Au", "2c", 0.5, 0.5, 0], ["Au", "4i", 0, 0, 0.1624], ["Au", "4j", 0.5, 0, 0.3327]], "relaxed_in": "r²SCAN", "starting_structure": "a calculated one from the Alexandria database"}, "ground_state": {"method": "r²SCAN", "program": "dft", "energy_above_hull_meV_per_atom": 30, "magnetic_order": "none"}, "notes_on_the_results": {"notes": ["The free electrons' plasma energy is 4.83 eV (4.8 along a, 4.9 along b and 4.8 along c). The mean ε₁ first rises through zero at 2.04 eV, but with an ε₂ of 5.9 that is too damped to count as a plasmon. The lowest zero that is sharp, or has little loss, is the plasmon at 2.97 eV. By axis, the lowest plasmons are: 3.00 eV (a zero at 2.04 eV is too damped) along a, 2.95 eV (a zero at 2.04 eV is too damped) along b and 2.95 eV (a zero at 2.05 eV is too damped) along c.", "Up to 8 eV, the mean ε₂ of the transitions between bands has local peaks of 8.2 at 2.5 eV, 7.6 at 3.7 eV, 6.8 at 4.6 eV and 4.6 at 6.6 eV. It is already over 1 at 0.3 eV, the lowest energy that is looked at, so no onset is given. It is over 1 at the plasmon, so no clear window, in which it would stay under 1, opens there.", "Between 0.5 and 5 eV, a small sphere of it in water absorbs with its most prominent peak at 2.86 eV, where its cross-section for each volume is 55 μm² per μm³ and ε is −1.6 + 4.3i for the polarisation that absorbs most. By 5 eV that cross-section has risen further, to 85. The sphere's plasmon needs ε₁ near −3.5 and a small ε₂.", "From 5.90 eV to 6.02 eV, ε₁ is negative for one polarisation and positive for another. But to count as hyperbolic it has to be larger in size than ε₂ in both, and no such range is 0.05 eV wide. Within that stretch it comes nearest at 5.96 eV, where ε is 0.01 + 3.7i along a, −0.04 + 3.7i along b and 0.05 + 3.7i along c."]}, "run_times": {"this_property": ["r²SCAN single point with independent-particle optics (12 atoms, 160 k-points, 80-point k-mesh for the optics, 223 bands, k·p interpolation between the k-points): 2.5 min on 4 vCPUs (AMD EPYC)."]}}